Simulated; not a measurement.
{"formula": "NiPdUO6", "space_group": "P4_2nm", "property": "orbital make-up of the electronic states", "method": {"name": "r²SCAN+U (U = 2.4 eV on Ni and 1 eV on uranium), with Löwdin's projections of the states", "program": "dft", "known_error": "We haven't tested it with a U on an f shell, and without a U another choice of orbitals often changes a share by 10 to 60% of itself, and typically moves a centre by 0.1 eV, or by 0.3 for an early metal's d and 0.7 for a metal's p."}, "notes": ["The DFT code projects the states on free atoms' orbitals, made orthogonal by Löwdin's method, and our own script averages over energy, so counts and shares are approximate.", "A shell's centre is the mean energy of the middle 80% of its filled states, over all its element's atoms, and its marks are the means around their 10% and 90% points. Its count includes its share of the bonds, so a formally empty shell has one too.", "What a shell has below the lowest energy that is counted, as in the 2s bands of N, O and F, is left out, so its count can be short.", "Energies are from the valence-band top, and states are counted down to −12 eV. A shell may have gaps between its marks, so its centre is a mean and needn't be a level. Weight in a distant band can pull a mark far out, and the centre too.", "The U lowers the filled states of the shell that it acts on and raises the empty ones, so these figures depend on its size.", "In reality the 5f states of U are much changed by spin–orbit coupling and by correlation, which are left out, so their figures are only a rough guide.", "The shares of the highest filled and the lowest empty state are means over any states that are degenerate with them. Those within 0.3 eV can differ, since a flatter band nearby can outweigh that state.", "The rest of the states lies in shells that aren't named, such as most elements' outer s, or in no orbital, as between the atoms. Most metals' empty p shells aren't projected on, so their neighbours' counts and shares take in part of that weight.", "The d shell of U is wide enough to take in part of the neighbours' states, so its weight in the filled states can be too high.", "The remaining notes are on the crystal's structure and ground state.", "In our tests on oxides of divalent Mn or Ni, the gap in r²SCAN with a U was mostly too narrow, by up to 1.8 eV.", "r²SCAN+U can choose the wrong magnetic order, or give one to a crystal that really has none."], "structure": {"cell": {"a": 4.744, "c": 9.408}, "sites": [["Ni", "2a", 0, 0, 0], ["Pd", "2a", 0, 0, 0.3345], ["U", "2a", 0, 0, 0.6688], ["O", "4c", 0.1871, 0.1871, 0.1709], ["O", "4c", 0.1947, 0.1947, 0.4985], ["O", "4c", 0.2016, 0.2016, 0.8351]], "relaxed_in": "r²SCAN+U (U = 2.4 eV on Ni and 1 eV on uranium)", "starting_structure": "a calculated one from the Alexandria database"}, "values": {"filled_shells": {"Ni 3d": {"electrons_per_atom": 8.1, "centre_eV": -2.62, "lower_mark_eV": -5.2, "upper_mark_eV": -0.8}, "Pd 4d": {"electrons_per_atom": 7.8, "centre_eV": -3.68, "lower_mark_eV": -6.0, "upper_mark_eV": -0.6}, "U 6d": {"electrons_per_atom": 1.6, "centre_eV": -3.93, "lower_mark_eV": -6.0, "upper_mark_eV": -1.4}, "U 5f": {"electrons_per_atom": 2.4, "centre_eV": -2.12, "lower_mark_eV": -4.5, "upper_mark_eV": -0.6}, "O 2p": {"electrons_per_atom": 4.7, "centre_eV": -2.85, "lower_mark_eV": -5.5, "upper_mark_eV": -0.6}}, "shares_within_0.3_eV_of_the_valence_band_top_percent": {"O 2p": 62, "Pd 4d": 16, "Ni 3d": 14, "U 5f": 4, "U 6d": 1, "the rest": 4}, "shares_within_0.3_eV_of_the_conduction_band_bottom_percent": {"U 5f": 33, "Pd 4d": 32, "O 2p": 24, "U 6d": 2, "Ni 3d": 2, "the rest": 7}, "shares_of_the_highest_filled_state_percent": {"O 2p": 62, "Ni 3d": 16, "Pd 4d": 13, "U 5f": 4, "U 6d": 1, "the rest": 5}, "shares_of_the_lowest_empty_state_percent": {"Pd 4d": 36, "U 5f": 27, "O 2p": 22, "U 6d": 6, "the rest": 9}}, "ground_state": {"method": "r²SCAN+U", "program": "dft", "energy_above_hull_meV_per_atom": 20, "magnetic_order": "antiferromagnetic"}, "run_times": {"this_property": ["r²SCAN+U single point with density of states (36 atoms, 54 k-points, 432-point k-mesh for the density of states, spin-polarised): 8.6 min on 16 vCPUs (Intel Xeon)."]}}